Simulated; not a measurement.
{"formula": "AgSb(SO4)2", "space_group": "R-3", "property": "effective masses", "method": {"name": "r²SCAN without spin–orbit coupling or phonons, as the bare bands' conductivity masses, averaged over each edge's carriers at 300 K", "program": "The DFT code and BoltzTraP2 26.3.1", "known_error": "We have no test on bands as narrow as its holes', whose masses depend strongly on the functional, and whose real carriers often hop as small polarons, while in our tests the electrons' masses of 12 semiconductors were 8% off HSE06's."}, "notes": ["A carrier's mass is the harmonic mean over directions.", "The distance to the next band is the least at one k-point, among the states within 0.1 eV of the edge.", "Spin–orbit coupling on its heavy atoms can change the masses markedly.", "Coordinates of k are in the reciprocal axes of the conventional cell.", "The remaining notes are on the crystal's structure and ground state.", "r²SCAN puts Cu's and Ag's filled d levels too high, so such a compound's gap is typically 0.8 to 1.5 eV too narrow, and can close."], "structure": {"cell": {"a": 4.975, "c": 21.549}, "sites": [["Ag", "3a", 0, 0, 0], ["Sb", "3b", 0, 0, 0.5], ["S", "6c", 0, 0, 0.2548], ["O", "6c", 0, 0, 0.3219], ["O", "18f", 0.017, 0.2899, 0.7699]], "relaxed_in": "r²SCAN", "starting_structure": "a calculated one from the Alexandria database"}, "values": {"electron_mass_mₑ": 0.69, "electron_masses_by_direction_mₑ": {"in the ab plane": 0.64, "along c": 0.8}, "electron_density_of_states_mass_mₑ": 0.67, "effective_density_of_conduction_states_at_300_K_per_cm3": 1.4e+19, "conduction_bottom_at": "zone-boundary point k = (0, 0, 1.5)", "distance_to_the_next_conduction_band_eV": 0.78, "hole_mass_mₑ": 4.2, "hole_masses_by_direction_mₑ": {"in the ab plane": 4.0, "along c": 4.9}, "hole_density_of_states_mass_mₑ": 13, "effective_density_of_valence_states_at_300_K_per_cm3": 1.2e+21, "valence_top_at": "near k = (0.03, 0.33, 1)", "distance_to_the_next_valence_band_eV": 0.42}, "ground_state": {"method": "r²SCAN", "program": "dft", "energy_above_hull_meV_per_atom": 52, "magnetic_order": "none"}, "run_times": {"this_property": ["r²SCAN single point with band energies, 2 runs (12 atoms, 81 k-points): 8 s (bands at 1 k-point) and 14 s (bands at 58 k-points) on 4 vCPUs (AMD EPYC).", "r²SCAN single point with band energies, 4 runs (12 atoms, 81 k-points): from 8 s to 17 s (both of those: bands at 320 k-points) on 16 vCPUs (AMD EPYC), summing to 47 s.", "BoltzTraP2, band interpolation and Boltzmann transport (12 atoms, 2 bands, 576 irreducible k-points): 5 s on 4 vCPUs (AMD EPYC).", "Together these used 14 vCPU-minutes."]}}